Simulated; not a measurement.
{"formula": "Y6AuZn2", "space_group": "Immm", "property": "orbital make-up of the electronic states", "method": {"name": "r²SCAN, with Löwdin's projections of the states", "program": "our DFT code", "known_error": "In our tests on 61 crystals, our DFT code and VASP agreed within 0.05 eV on a centre and 1 point on a share nine times in ten, but another choice of orbitals often changes a share by 10 to 60% of itself, and typically moves a centre by 0.1 eV, or by 0.3 for an early metal's d and 0.7 for a metal's p."}, "notes": ["Our DFT code projects the states on free atoms' orbitals, made orthogonal by Löwdin's method, and our own script averages over energy, so counts and shares are approximate.", "A shell's centre is the mean energy of the middle 80% of its filled states, over all its element's atoms, and its marks are the means around their 10% and 90% points. Its count includes its share of the bonds, so a formally empty shell has one too.", "In our tests against measurement (in arXiv:1505.05245 and arXiv:2007.11150), r²SCAN put the d states of Zn and Cd 1.6 to 3.2 eV too high.", "Energies are from the Fermi level, and states are counted down to −12 eV, or −17 for Y 4d and Zn 3d. A shell may have gaps between its marks, so its centre is a mean and needn't be a level. Weight in a distant band can pull a mark far out, and the centre too.", "Densities of states are of both spins, and are converged to about 5%, except beside narrow peaks and in dips. Those at the Fermi level are averaged over about 0.1 eV, so beside a steep edge they take in its tail.", "The rest of the states lies in shells that aren't named, such as most elements' outer s, or in no orbital, as between the atoms. Most metals' empty p shells aren't projected on, so their neighbours' counts and shares take in part of that weight.", "The d shell of Y is wide enough to take in part of the neighbours' states, so its weight in the filled states and at the Fermi level can be too high.", "These states are calculated without spin–orbit coupling, which would split Au 5d."], "values": {"filled_shells": {"Y 4d": {"electrons_per_atom": 2.2, "centre_eV": -1.26, "lower_mark_eV": -4.2, "upper_mark_eV": -0.2}, "Au 5d": {"electrons_per_atom": 9.5, "centre_eV": -4.83, "lower_mark_eV": -5.1, "upper_mark_eV": -4.5}, "Zn 3d": {"electrons_per_atom": 9.9, "centre_eV": -7.18, "lower_mark_eV": -7.5, "upper_mark_eV": -7.0}}, "states_at_the_fermi_level_per_eV_per_atom": 0.86, "mean_states_per_eV_per_atom_in_ranges_from_the_fermi_level": {"−1.5 to 0 eV": 0.87, "−0.3 to 0 eV": 1.06, "0 to 0.3 eV": 0.72, "0 to 1.5 eV": 1.11}, "shares_at_the_fermi_level_percent": {"Y 4d": 72, "Au 5d": 1, "the rest": 26}, "states_at_the_fermi_level_per_eV_per_atom_of_its_element": {"Y 4d": 0.94, "Au 5d": 0.099, "Zn 3d": 0.014}}, "structure": {"cell": {"a": 9.724, "b": 9.869, "c": 9.877}, "sites": [["Y", "8l", 0, 0.3253, 0.2868], ["Y", "8m", 0.176, 0, 0.2663], ["Y", "8n", 0.1931, 0.2503, 0], ["Au", "2a", 0, 0, 0], ["Au", "2d", 0.5, 0, 0.5], ["Zn", "4e", 0.3643, 0, 0], ["Zn", "4h", 0, 0.1249, 0.5]], "relaxed_in": "r²SCAN", "starting_structure": "a calculated one from the Alexandria database"}, "ground_state": {"method": "r²SCAN", "program": "our DFT code", "energy_above_hull_meV_per_atom": 69, "magnetic_order": "none"}, "notes_on_the_results": {"notes": ["Within 1.5 eV of the Fermi level the density of states, per eV and atom and averaged over about 0.1 eV, is highest (1.44) at +1.05 eV. Within 1.5 eV of the Fermi level it is lowest (0.48) at the lower end of that range."]}, "run_times": {"this_property": ["Our DFT code, r²SCAN single point with density of states (18 atoms, 5×5×5 k-mesh, 10×10×10 k-mesh for the density of states): 2.1 min on 16 vCPUs (Intel Xeon)."]}}